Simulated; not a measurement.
{"film": "amorphous In₂O₃", "defect": "an oxygen vacancy", "series": "Oxygen vacancies in amorphous In₂O₃, from site to site", "method": "Plane-wave PAW DFT in our DFT code, at the one k-point (¼, ¼, ¼) and at the film's own fixed lattice. r²SCAN found the structures, with the middle of a smooth cutoff at 330 eV in the searches and then at 540 eV. HSE06, DD-PBE0 and HISS are single points at those structures, at 510 eV. DD-PBE0 has 1/ε∞ = 0.243 of exact exchange, by the film's calculated ε∞, and HISS is a double range-separated hybrid. An even number of electrons was relaxed without spin, and then tested for a lower magnetic state in r²SCAN, but in the hybrids only at saddles with a narrow gap. \"HSE06, relaxed\" is no single point, but has each structure converged again in HSE06. At each charge DFT relaxed starting structures about the site, and for a full shell that stayed there a learned potential proposed more. The lowest form at the site was taken, which needn't be the lowest in the cell. Where hops were searched, it then settled, step by step, into any lower minimum that it reaches with its electrons kept, either over less than 0.2 eV or, if that minimum is no hop away, by a way no higher than its lowest hop. Values are for the settled form unless they say otherwise. A vacancy lies at that O site of the perfect film which is left over when all O are matched to those by the least movement, so it can move while trapped electrons stay on some of the same metals. An ionised one often settles at another site, and its main level then includes that move. Annealing, which wasn't done, would let an ionised one find lower sites and the glass close up further about it, and so raise its levels. A formation energy has the Fermi level at the conduction edge, counts O from ½O₂ and H from ½H₂ at rest, and has Kumagai and Oba's correction for a charge's images. A level (q/q′) is the Fermi level at which those charges tie. Levels are counted from the same method's conduction edge in the perfect cell, with its atoms at rest, so a negative one is in the gap and a positive one in the band. That edge is at Γ, from a 2×2×2 mesh. Electrons that spread over more than a quarter of the atoms are the band's, and give no value. Atoms' shares and charges, lengths and harmonic wavenumbers are r²SCAN's. A free energy adds the ideal gas and three modes for each atom that comes or goes, and no other change in the film's vibrations or edges. To see whether the glass itself had relaxed, each full shell's form was undone, with any missing O put back in the best of up to 25 holes. A form one hop away wasn't, and may include such a gain. It's the end of one of the lowest few hops, and others may end lower. In, Ga and Zn count as bonded to O within 2.65, 2.35 and 2.5 Å, and to H within 2.45, 2.2 and 2.25. A bond to O is broken or made if it passes that by 0.15 Å on both sides. Coordinates are in Å from the O, the vacant site, the H or the middle of two H.", "film's_making": "The film is modelled by 7 cubic, periodic and stoichiometric cells of 180 atoms, with no surface and no hydrogen of their own. A learned potential cooled each from a melt, at 30 K/ps from 1,900 to 700 K, at no pressure. Most compositions were cooled more slowly, but those like this one then tend to crystallise. 5 more of this film's cells were dropped for beginning to crystallise. r²SCAN relaxed the cells to zero pressure, though a cube keeps a shear stress of about 1 GPa, and aged them: it put a vacancy (neutral, and +2) or a proton at each O, or a hydride beside each metal atom, relaxed, undid that and relaxed again, and kept any form that was over 0.04 eV lower with no O–O or metal–metal bond. A wider search can still find lower ones. A sputtered or ALD film isn't made so, and its structure may differ.", "known_errors": "At 34 sites r²SCAN's search was repeated with twice the effort and another seed. Of their 60 forms, 49 kept their energy within 0.05 eV. Seven came out lower, by up to 0.4 eV (about 30% of r²SCAN's gap), and four higher, by up to 0.75. Forms in five compositions were relaxed again in cells eight times as large, in r²SCAN at the lower cutoff and with no new search. Some bare vacancies then gave their electrons to the band, and fell by 0.4 to 1.5 eV (30% of r²SCAN's gap or more), so the small cell can hold forms that a film wouldn't. They were all three neutral ones whose filled level lay within 0.3 eV of the conduction edge, three of 13 from there to 0.7, and seven of nine at +1 within 0.6, but none of 13 deeper forms. With electrons kept at the defect, 39 levels moved by 0.05 eV (root mean square; 4% of that gap), and 81 formation energies by 0.06, but 20 others, in which more than five atoms move over 0.5 Å, by 0.18 (15%). At the same structures, 16 r²SCAN levels differed in VASP by 0.04 eV, and 40 formation energies by 0.07 (root mean squares; 3 and 5% of the gap). From each method's conduction edge, 29 levels lay on average 0.57 eV higher in r²SCAN than in the RPA with G₀W₀'s edge, and 0.40 higher in HSE06 (19 and 14% of G₀W₀'s gap). DD-PBE0's and HISS's differed from the RPA's by 2 and 5% of it (root mean squares), though their gaps are 17% wider. Where the ionised vacancy barely stays at its site, how far it settles depends on the search. ", "lab_check": "We found no measured thermodynamic level or formation energy of this defect in an amorphous film, so those and their trends with composition are unchecked. In crystalline ZnO, each method makes the vacancy deep, with no stable +1 charge, as is observed. Its filled level's depth there was 32% (1.0 eV) less than its absorption peak's energy in HSE06, which misses our bar of 0.8 eV, and 9 to 11% less in DD-PBE0 and HISS. With no bar set, 53 neutral vacancies' filled levels in amorphous InGaZnO₄ were compared with the mean optical depths of states in two sorts of transistor, which were put down to vacancies only by comparison with DFT. On average HSE06's were 17 and 31% too shallow, DD-PBE0's 36 and 13% too deep, and HISS's within 15%. HSE06's gap of amorphous InGaZnO₄ is 21% under measured ones, and DD-PBE0's and HISS's are 8 to 9% over.", "cell": {"atoms": "In72 O108", "side_Å": 13.43, "film's_density_g/cm³": 6.77}, "site": "cell 5, site 174 (In3), an O that was chosen at random, apart from its cell's others", "that_O_in_the_perfect_film": {"its_metals_(and_how_many_O_each_has)": "In at 2.09 Å (5 O), In at 2.14 Å (6 O), In at 2.17 Å (6 O)", "Bader_charge_e": -1.28, "electron's_potential_energy_over_the_mean_at_O_eV": 0.28, "atoms_within_3.5_Å_xyz": "O 0.00 0.00 0.00; In 0.58 -1.92 0.58; In -1.13 0.24 -1.80; In 1.73 1.29 -0.24; O 0.36 1.97 -1.77; O -1.77 1.61 1.58; O -0.68 -2.65 -1.15; O 0.65 -1.23 2.69; O 2.11 -2.15 -0.84; O 3.00 0.05 1.01; In -0.97 3.01 0.12; In -0.78 0.59 3.03; O 1.03 3.01 0.84; O 0.27 -0.54 -3.28; O -3.07 -0.61 -1.30; O -2.50 2.12 -1.05; In -3.34 0.71 0.48"}, "cell's_gap_eV": {"r²SCAN": 1.09, "HSE06": 1.99, "DD-PBE0": 2.61, "HISS": 2.88, "HSE06, relaxed": 2.06}, "calculated_static_permittivity_in_the_correction": 15.9, "charges": [{"charge": "+2", "starting_structures": "28, of which 1 went to another place or bonding", "film's_change": {"furthest_move": "O by 1.39 Å", "move_over_0.5_Å": "3 O", "bonds_broken": "2 In–O", "bonds_made": "3 In–O"}, "atoms_within_3.5_Å_xyz": "O -0.28 -1.33 -0.90; O -1.33 1.06 1.12; In 0.94 -1.90 0.68; In -1.22 0.29 -1.88; In 1.86 1.42 -0.25; O 0.26 1.87 -1.55; O 2.53 -0.21 0.91; O 0.66 -1.33 2.72; In -0.96 2.97 0.12; In -0.83 0.58 3.03; O 1.08 3.03 0.87; In 0.97 -2.10 -2.52; O 2.27 -2.39 -0.93; In -3.35 0.68 0.46; O -3.14 -0.60 -1.37; O 2.81 0.51 -1.99", "formation_energy_eV": {"r²SCAN": 1.22, "HSE06": 1.17, "DD-PBE0": 1.74, "HISS": 2.16, "HSE06, relaxed": 1.3}, "of_which_the_images'_correction_in_r²SCAN_eV": 0.31, "to_add_for_a_free_energy_eV": {"for its O, against 0.2 bar of O₂": {"100 °C": -0.38}}}, {"charge": "+1", "starting_structures": "1, of which 1 gave electrons to the conduction band", "no_form": "r²SCAN found none here, and the hybrids weren't tried."}, {"charge": "0", "starting_structures": "56, of which 53 gave electrons to the conduction band and 3 went to another place or bonding", "no_form": "r²SCAN found none here, and the hybrids weren't tried."}], "level_(+2/0)_from_the_conduction_edge_eV": "None was found: in r²SCAN no starting structure held further electrons at the defect while that stayed at its site, so there it's a shallow donor.", "note_on_the_runs": "A run of rough relaxations has up to four, with the time of all and the steps of the longest.", "run_times": ["rough r²SCAN relaxations of a search, in our DFT code, 18 runs (179 to 180 atoms): 38 to 554 s each on 8 vCPUs (AMD EPYC).", "relaxations with a learned potential, and not DFT (179 atoms): 5 s on one shared H100.", "rough r²SCAN relaxations of a search, in our DFT code, 9 runs (179 atoms): 157 to 2,613 s each on 4 vCPUs (AMD EPYC, Intel Xeon).", "r²SCAN relaxation and single point, in our DFT code (179 atoms): 328 s on 8 vCPUs (AMD EPYC).", "single points in HSE06, DD-PBE0, HISS, with the search for lower states, in our DFT code, 2 runs (179 to 180 atoms): 36 to 37 s each on one H200.", "HSE06 relaxation and single point, in our DFT code, 2 runs (179 to 180 atoms): 23 to 24 s each on one H200.", "the molecule O₂ in each method, in our DFT code (2 atoms): 53 s on one H200.", "r²SCAN force constants by finite differences, in our DFT code (180 atoms): 316 s on 8 vCPUs (AMD EPYC).", "r²SCAN relaxation and single point, in our DFT code (180 atoms): 15 s on one H200.", "single points in r²SCAN, HSE06, DD-PBE0, HISS, with the search for lower states, in our DFT code (180 atoms): 147 s on one H200.", "single points in HSE06, with the search for lower states, in our DFT code (180 atoms): 46 s on one H200."]}